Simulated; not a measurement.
{"formula": "CaLaAg", "space_group": "I4mm", "property": "plasma frequency and Fermi velocity", "method": {"name": "r²SCAN", "program": "The DFT code and BoltzTraP2 26.3.1", "known_error": "In our tests on 28 metals, its plasma frequencies missed the measured ones by 13% in the median and were mostly too high, most of all in the magnets Fe and FeSn, at 1.7 and 2.6 times the measured."}, "notes": ["BoltzTraP2 interpolated the bands from 300 irreducible k-points. The sums over the Fermi surface are at 300 K, without spin–orbit coupling. The plasma frequency is Drude's, unscreened. All electrons are taken to have one mean free path λ, which isn't calculated. Correlations that make electrons heavier are left out.", "These are the figures of the magnetic order that is given, and can change much with that order."], "values": {"plasma_frequency_eV": 2.66, "rms_fermi_velocity_1e5_m_per_s": 3.48, "resistivity_times_mean_free_path_1e-16_ohm_m2": 26.0, "lowest_plasma_frequency_eV": 1.03, "highest_plasma_frequency_eV": 3.18, "resistivity_times_mean_free_path_along_best_axis_1e-16_ohm_m2": 18.7, "resistivity_times_mean_free_path_along_worst_axis_1e-16_ohm_m2": 118}, "structure": {"cell": {"a": 3.708, "c": 13.804}, "sites": [["Ca", "2a", 0, 0, 0], ["La", "2a", 0, 0, 0.2705], ["Ag", "2a", 0, 0, 0.632]], "relaxed_in": "r²SCAN", "starting_structure": "a calculated one from the Alexandria database"}, "ground_state": {"method": "r²SCAN", "program": "dft", "energy_above_hull_meV_per_atom": null, "magnetic_order": "antiferromagnetic"}, "notes_on_the_results": {"notes": ["The plasma frequency is 3.18 eV in the ab plane and 1.03 along c, with a root mean square of 2.66. On their own k-mesh, these sums have 0.71 states per eV and atom at the Fermi level.", "The resistivity times λ is 18.7 × 10⁻¹⁶ Ω m² in the ab plane and 118 along c, with a harmonic mean of 26.0.", "The remaining notes are on the crystal's structure and ground state.", "Each spin is spread over several atoms or lies between them. The spin density's absolute value adds up to 0.61 μB per formula unit, and the moments within atomic spheres, without their signs, to 0.18. The state that counts as parallel spins has a net moment of 0.59 μB per formula unit. DFT often gives a metal weak moments that the real one lacks, so this one's may not be real."]}, "run_times": {"this_property": ["r²SCAN single point with band energies, 5 runs (6 atoms, 1,176 k-points, spin-polarised): from 3.9 min (bands at 300 k-points) to 7.0 min (bands at 320 k-points) on 4 vCPUs (Intel Xeon), summing to 25 min.", "BoltzTraP2, band interpolation and Boltzmann transport, 3 runs (6 atoms, 8 bands): from 4 s (56 irreducible k-points) to 6 s (128 irreducible k-points) on 4 vCPUs (AMD EPYC), summing to 15 s.", "Together these used 1.7 vCPU-hours."]}}